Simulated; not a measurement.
{"formula": "K2SbF5", "space_group": "Cmcm", "property": "Seebeck coefficient against doping and temperature", "of": {"carriers": "holes"}, "method": {"name": "Boltzmann equation at a constant relaxation time, on HSE06's bands with spin–orbit coupling, as our own script fitted them to its levels and r²SCAN's", "program": "The DFT code and BoltzTraP2 26.3.1", "known_error": "In our only tests with gaps over 1 eV in r²SCAN, on three oxides and TiCoSb, whose gaps reach 2.2 eV, it fell short of all 14 measured coefficients, typically by a third."}, "notes": ["BoltzTraP2 interpolated the bands from 131 k-points that symmetry leaves distinct, and misses further points near the edges by about 1 meV.", "Each mass is that of one parabolic band with as many holes and the same conductivity or Seebeck coefficient.", "The values without an axis are for grains of all orientations side by side.", "While one sign of carrier conducts, the coefficient depends on how the relaxation time changes with energy, and not on its length. The second set of values has scattering in proportion to the density of states, which in doped crystals missed measurements by more, nearly always falling short, and sometimes had the wrong sign.", "Doping only moves the Fermi level in the static crystal's bands, which is crude at 10²¹ per cm³. Phonon drag and polarons are left out, and whether the crystal can be so doped or so heated isn't calculated.", "The remaining notes are on the crystal's structure and ground state.", "The gap of a halide in r²SCAN is typically 25 to 35% too narrow, by our tests."], "caution": "Some of these results are doubtful; see the notes after them.", "structure": {"cell": {"a": 6.225, "b": 13.275, "c": 6.55}, "sites": [["K", "4c", 0, 0.0612, 0.25], ["K", "4c", 0, 0.7441, 0.25], ["Sb", "4c", 0, 0.411, 0.25], ["F", "4c", 0, 0.2635, 0.25], ["F", "16h", 0.238, 0.381, 0.0337]], "relaxed_in": "r²SCAN", "starting_structure": "a measured one from the Crystallography Open Database"}, "values": {"net_doping_per_cm3": [1e+18, 1e+19, 1e+20, 1e+21], "seebeck_coefficient_microvolt_per_K": {"300 K": [750, 551, 353, 154], "600 K": [794, 595, 397, 196], "900 K": [816, 618, 419, 218]}, "seebeck_coefficient_with_scattering_by_density_of_states_microvolt_per_K": {"300 K": [744, 546, 348, 158], "600 K": [802, 604, 406, 207], "900 K": [832, 634, 435, 236]}, "seebeck_coefficient_by_axis_microvolt_per_K": {"a": {"300 K": [744, 545, 346, 141], "600 K": [786, 588, 390, 190], "900 K": [830, 632, 434, 239]}, "b": {"300 K": [726, 527, 328, 124], "600 K": [752, 553, 354, 147], "900 K": [774, 575, 376, 173]}, "c": {"300 K": [761, 562, 364, 167], "600 K": [807, 608, 410, 209], "900 K": [823, 625, 426, 224]}}, "conductivity_over_relaxation_time_1e18_per_ohm_m_s": {"300 K": [0.0036, 0.036, 0.36, 3.3], "600 K": [0.0029, 0.029, 0.29, 2.8], "900 K": [0.0025, 0.025, 0.25, 2.4]}, "conductivity_over_relaxation_time_by_axis_1e18_per_ohm_m_s": {"a": {"300 K": [0.0013, 0.013, 0.13, 1.2], "600 K": [0.00095, 0.0095, 0.095, 0.87], "900 K": [0.00083, 0.0083, 0.083, 0.79]}, "b": {"300 K": [0.0028, 0.028, 0.27, 2.4], "600 K": [0.0017, 0.017, 0.17, 1.5], "900 K": [0.0012, 0.012, 0.12, 1.1]}, "c": {"300 K": [0.0067, 0.067, 0.67, 6.5], "600 K": [0.0061, 0.061, 0.61, 6.0], "900 K": [0.0055, 0.055, 0.55, 5.4]}}, "fermi_level_below_the_valence_band_top_eV": {"300 K": [-0.17, -0.11, -0.05, 0.02], "600 K": [-0.39, -0.27, -0.15, -0.02], "900 K": [-0.61, -0.43, -0.25, -0.06]}, "conductivity_mass_in_electron_masses": {"300 K": [7.9, 7.9, 7.9, 8.4], "600 K": [9.6, 9.6, 9.6, 10], "900 K": [11, 11, 11, 12]}, "seebeck_mass_in_electron_masses": {"300 K": [7.3, 7.3, 7.2, 6.3], "600 K": [5.1, 5.1, 5.1, 4.6], "900 K": [4.0, 4.0, 4.0, 3.7]}, "highest_power_factor_over_relaxation_time_1e10_W_per_m_K2_s": {"300 K": 8.2, "600 K": 11, "900 K": 11}, "doping_at_that_power_factor_per_cm3": {"300 K": 7e+20, "600 K": 1e+21, "900 K": 1e+21}, "seebeck_coefficient_at_that_power_factor_microvolt_per_K": {"300 K": 181, "600 K": 196, "900 K": 218}, "gap_of_these_bands_eV": 6.05}, "ground_state": {"method": "r²SCAN", "program": "dft", "energy_above_hull_meV_per_atom": 0, "magnetic_order": "none"}, "notes_on_the_results": {"notes": ["The holes are so heavy that they may hop rather than move in bands, which the calculation assumes.", "The bands are r²SCAN's, corrected by a fit to HSE06's own levels at 38 k-points. Near the edges the fit misses a point that is left out of it by about 1 meV, on average.", "The bands have a gap of 6.05 eV, against a gap of 5.26 eV in r²SCAN with spin–orbit coupling.", "Within 0.3 eV of their top, the valence bands have maxima at Γ (one valley) and at the zone-boundary point k = (0.5, 0.5, 0.5) (one valley, 0.17 eV lower). Here k is in the reciprocal axes of the conventional cell. Valleys with a barrier of under 15 meV between them count as one.", "The highest power factor is sought among the dopings of 10¹⁷ to 10²¹ per cm³ that give the coefficient the carriers' own sign, and leave the Fermi level within 0.5 eV of the gap. At 600 and 900 K it is still rising at one of those limits."]}, "run_times": {"this_property": ["r²SCAN+SOC single point with band energies, 5 runs (16 atoms, 36 k-points): from 10 s (bands at 4 k-points) to 38 s (bands at 69 k-points) on 16 vCPUs (AMD EPYC), summing to 1.9 min.", "Gaussian-process model of a hybrid's correction to the bands, 3 runs: 1 to 2 s each on 4 vCPUs (Intel Xeon), summing to 4 s.", "HSE06+SOC single point with band energies, 3 runs (16 atoms, 3×3×3 k-mesh, light settings): from 65 s to 67 s (both of those: bands at 9 k-points) on 32 vCPUs (AMD EPYC), summing to 3.3 min.", "BoltzTraP2, band interpolation and Boltzmann transport (16 atoms, 6 bands, 131 irreducible k-points): 3 s on 4 vCPUs (Intel Xeon).", "BoltzTraP2, band interpolation and search for valleys (16 atoms, 6 bands, 131 irreducible k-points): 2 s on 4 vCPUs (Intel Xeon).", "Together these used 2.3 vCPU-hours."]}}